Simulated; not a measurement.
{"formula": "LaAuO", "space_group": "P4/nmm", "property": "infrared spectrum", "method": {"name": "r²SCAN, from the harmonic vibrations at Γ and the Born charges", "program": "dft", "known_error": "In our tests of r²SCAN on 200 measured infrared and Raman lines of 41 crystals, half of the frequencies were within 1.6% and nine in ten within 7%, soft ones worst, but no intensity was compared with a measurement."}, "notes": ["By symmetry, the optical modes are 2A1g + B1g + 3Eg, seen in Raman spectra alone; and 2A2u + 2Eu, seen in infrared spectra alone.", "Only a few kinds of bond are examined in naming a mode's motion, so it may also stretch others.", "The lines are at their harmonic, transverse frequencies. Stability away from Γ wasn't calculated. Intensities are areas, averaged over directions and for a mole of the formula as it's written. A relative one has the largest as 100, and is null where symmetry forbids the line. Brackets give the direction of the field that is absorbed. Only the main shares of the kinetic energy are given.", "The values leave out spin–orbit coupling."], "caution": "The crystal's structure or ground state is in some doubt; see the notes after the results.", "structure": {"origin_choice": 2, "cell": {"a": 4.05, "c": 7.562}, "sites": [["La", "2c", 0.25, 0.25, 0.1633], ["Au", "2c", 0.25, 0.25, 0.587], ["O", "2a", 0.75, 0.25, 0]], "relaxed_in": "r²SCAN", "starting_structure": "a calculated one, made by putting other elements into a structure from the Materials Project or the Crystallography Open Database and relaxing it with the learned potential PET-OMat"}, "values": {"infrared_active_lines": 4, "strongest_line_cm-1": 308, "its_intensity_km_per_mol": 1585, "total_intensity_km_per_mol": 2778, "highest_polar_longitudinal_frequency_cm-1": 532, "lines": [{"frequency_cm-1": 40, "symmetry": "Eg", "relative_intensity": null, "raman_active": true, "kinetic_energy": "Au 99%"}, {"frequency_cm-1": 51, "symmetry": "Eu (⊥ c)", "relative_intensity": 2, "raman_active": false, "kinetic_energy": "La 51%, Au 44%"}, {"frequency_cm-1": 67, "symmetry": "A1g", "relative_intensity": null, "raman_active": true, "kinetic_energy": "Au 100%"}, {"frequency_cm-1": 93, "symmetry": "A2u (∥ c)", "relative_intensity": 4, "raman_active": false, "kinetic_energy": "La 54%, Au 44%"}, {"frequency_cm-1": 122, "symmetry": "Eg", "relative_intensity": null, "raman_active": true, "kinetic_energy": "La 99%"}, {"frequency_cm-1": 199, "symmetry": "A1g", "relative_intensity": null, "raman_active": true, "kinetic_energy": "La 100%"}, {"frequency_cm-1": 289, "symmetry": "B1g", "relative_intensity": null, "raman_active": true, "kinetic_energy": "O 100%", "motion": "stretches La–O"}, {"frequency_cm-1": 308, "symmetry": "Eu (⊥ c)", "relative_intensity": 100, "raman_active": false, "kinetic_energy": "O 90%", "motion": "stretches La–O"}, {"frequency_cm-1": 404, "symmetry": "A2u (∥ c)", "relative_intensity": 69, "raman_active": false, "kinetic_energy": "O 93%", "motion": "stretches La–O"}, {"frequency_cm-1": 437, "symmetry": "Eg", "relative_intensity": null, "raman_active": true, "kinetic_energy": "O 100%", "motion": "stretches La–O"}]}, "ground_state": {"method": "r²SCAN", "program": "dft", "energy_above_hull_meV_per_atom": 0, "magnetic_order": "none"}, "notes_on_the_results": {"notes": ["The Born charges, as means over directions and each element's atoms, are 4.73 for La, −1.21 for Au and −3.52 for O.", "The remaining notes are on the crystal's structure and ground state.", "In r²SCAN, a gap as narrow as this crystal's is often half the real one, or less."]}, "run_times": {"this_property": ["r²SCAN DFPT Γ-point phonons, permittivity and Born charges with their ground state (6 atoms, 192 k-points, 1,183-point k-mesh for the density and further k-points of its own for the field's response): 78 s on 4 vCPUs (Intel Xeon 6975P-C)."]}}